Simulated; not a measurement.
{"formula": "NiSnSe4", "space_group": "Imma", "property": "electric field gradients and quadrupole couplings", "method": {"name": "r²SCAN", "program": "our DFT code", "known_error": "In our tests on 74 crystals, 83 quadrupole couplings of various elements lay typically 10% from the measured ones, and within 25% four times in five, though small ones can be far off."}, "notes": ["The gradients are for atoms at rest. Vzz is the tensor's principal value of largest size. A coupling is the size of eQVzz/h, for the isotope's tabulated quadrupole moment Q (Stone, IAEA, INDC(NDS)-0833, 2021). A site's number counts its element's sites in the structure's order.", "Spin–orbit coupling is left out, which can move the gradients at and beside Sn. In our tests it moved some heavy elements' by next to nothing, and Bi's in Bi₂Se₃ by over half.", "The gradient at Ni is less sure than the known error says. In our repeats of gradients over 0.3 × 10²¹ V/m² that passed our other checks, our DFT code's and VASP's sizes differed by over a quarter at 17 of 48 sites of Ni and 12 of 44 of Ir, against 4% of all others."], "caution": "Some of these results are doubtful; see the notes after them.", "structure": {"cell": {"a": 7.257, "b": 7.698, "c": 10.305}, "sites": [["Ni", "4c", 0.25, 0.25, 0.25], ["Sn", "4a", 0, 0, 0], ["Se", "8h", 0, 0.0414, 0.2582], ["Se", "8i", 0.2404, 0.25, 0.4874]], "relaxed_in": "r²SCAN", "starting_structure": "a calculated one from the Alexandria database"}, "values": {"sites": {"Ni": {"Vzz_1e21_V_per_m2": -0.85, "asymmetry": 0.65, "Vzz_axis": "at 57° to its shortest bond (to Se)", "isotope": "61Ni", "quadrupole_coupling_size_MHz": 3.34, "highest_NQR_line_MHz": 1.78}, "Sn": {"Vzz_1e21_V_per_m2": -2.38, "asymmetry": 0.25}, "Se1": {"Vzz_1e21_V_per_m2": -16.2, "asymmetry": 0.27}, "Se2": {"Vzz_1e21_V_per_m2": -14.2, "asymmetry": 0.94}}}, "ground_state": {"method": "r²SCAN", "program": "our DFT code", "energy_above_hull_meV_per_atom": 77, "magnetic_order": "none"}, "notes_on_the_results": {"notes": ["By Löwdin's projections, Ni's d orbitals hold 8.63 electrons, and dxy + dx²−y² − (dxz + dyz)/2 − dz² is −0.02, with z along the axis of Vzz. These counts move charge from anions to cations, so they compare only between sites with like neighbours, and to about 0.03 electron. A positive imbalance makes Vzz more positive, but uneven p orbitals, which aren't counted, often outweigh it.", "At Sn, Se1 and Se2, a coarser mesh of k-points may change the gradient by up to a quarter, or by 0.04 × 10²¹ V/m² where it is small.", "Where the asymmetry is near 1, Vzz's sign and axis say little."]}, "run_times": {"this_property": ["Our DFT code, r²SCAN single point with electric field gradients, 2 runs (12 atoms): 15 s (7×7×7 k-mesh) and 22 s (9×9×9 k-mesh) on 16 vCPUs (Intel Xeon).", "Our DFT code, r²SCAN single point (12 atoms, 7×7×7 k-mesh): 19 s on 16 vCPUs (Intel Xeon).", "Together these used 15 vCPU-minutes."]}}